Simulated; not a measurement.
{"formula": "Sc2AuGa", "space_group": "P4/mmm", "property": "Mössbauer parameters", "of": {"nucleus": "197Au"}, "method": {"name": "r²SCAN", "program": "dft", "known_error": "Those of linear gold(I) were 11 to 38% too small, and those of square-planar gold(III) up to 1.9 mm/s off, most of all where the measured one is near zero."}, "notes": ["Spin–orbit coupling is left out, which can move the gradients at and beside Au. In our tests it moved some heavy elements' by next to nothing, and Bi's in Bi₂Se₃ by over half.", "The line was fitted to shifts from −1.47 to +2.45 mm/s, so one outside that range may be further off."], "values": {"sites": {"Au": {"isomer_shift_mm_per_s": null, "quadrupole_splitting_mm_per_s": 0.17, "Vzz_1e21_V_per_m2": 1.58, "asymmetry": 0, "Vzz_axis": "along c"}}}, "structure": {"cell": {"a": 3.329, "c": 6.907}, "sites": [["Sc", "2g", 0, 0, 0.2499], ["Au", "1c", 0.5, 0.5, 0], ["Ga", "1d", 0.5, 0.5, 0.5]], "relaxed_in": "r²SCAN", "starting_structure": "a calculated one from the Alexandria database"}, "ground_state": {"method": "r²SCAN", "program": "dft", "energy_above_hull_meV_per_atom": 23, "magnetic_order": "none"}, "notes_on_the_results": {"notes": ["The parameters are for atoms at rest. Velocities are for the γ ray of 77.3 keV. The splitting has the sign of eQVzz, for the ground level's tabulated quadrupole moment Q of +547 mb (Stone, IAEA, INDC(NDS)-0833, 2021).", "At Au the isomer shift comes out as +5.53 mm/s.", "By Löwdin's projections in the DFT code, Au's d orbitals hold 9.59 electrons, and dxy + dx²−y² − (dxz + dyz)/2 − dz² is 0.00, with z along the axis of Vzz. These counts move charge from anions to cations, so they compare only between sites with like neighbours, and to about 0.03 electron. A positive imbalance makes Vzz more positive, but uneven p orbitals, which aren't counted, often outweigh it.", "The isomer shift is against a source in Pt, from the density at the nucleus by a straight line that is fitted to the measured shifts of 12 sites. It misses those by nearly a fifth of their range, so the shift isn't given as a value."]}, "run_times": {"this_property": ["r²SCAN single point with electric field gradients (4 atoms, 12,672 k-points): 56 s on 4 vCPUs (Intel Xeon).", "r²SCAN single point with electric field gradients on a coarser k-mesh as a check (4 atoms, 5,202 k-points): 1.7 min on 4 vCPUs (Intel Xeon).", "r²SCAN single point (4 atoms, 2,700 k-points): 18 s on 4 vCPUs (AMD EPYC).", "Together these used 12 vCPU-minutes."]}}